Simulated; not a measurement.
{"formula": "Re2Sb4O13", "space_group": "P-1", "property": "relaxed structure and formation energy", "method": {"name": "r²SCAN+rVV10", "program": "our DFT code", "known_error": "On layered crystals in our tests, it missed measured formation enthalpies by 0.08 eV per atom and volumes by 1.9% on average. Its competing phases and elements may have used any of our builds. Put on one zero, their energies agreed within 0.13 meV per atom in nine of ten, but about one magnetic run in fifty ended in another state."}, "notes": ["DFT took every step of the relaxation. No distortion of lower symmetry was looked for, except any that an order of spins or orbitals brings, so the crystal may be unstable against one.", "The values with spin–orbit coupling rest on a further run, with no atom moved. All the others leave it out. In our tests on six compounds, our DFT code and VASP differed by 0.01 eV per atom on average in the coupling's effect on the formation energy.", "The hull is built from a list of measured and predicted phases of these elements, in the same method. Most of those were relaxed by a learned potential and then loosely by DFT, which in a few left the potential's cell as it was.", "In our tests the cohesive energies of 22 transition metals missed by 0.4 eV per atom on average, and a compound carries its elements' errors in proportion.", "A label such as Re1 counts that element's sites, in the structure's order.", "The formation energy is relative to hcp Re, rhombohedral Sb and O₂ molecules.", "Our list of phases has no other structure of this formula, so none was compared.", "The gap in r²SCAN+rVV10 is typically 20 to 30% too narrow, by our tests."], "caution": "Some of these results are doubtful; see the notes after them.", "structure": {"cell": {"a": 7.693, "b": 9.247, "c": 9.848, "alpha": 73.16, "beta": 69.16, "gamma": 66.43}, "sites": [["Re", "2i", 0.1587, 0.1706, 0.1332], ["Re", "2i", 0.3166, 0.0415, 0.7242], ["Sb", "2i", 0.2066, 0.7703, 0.4583], ["Sb", "2i", 0.2123, 0.3915, 0.3946], ["Sb", "2i", 0.3026, 0.6559, 0.0683], ["Sb", "2i", 0.3223, 0.4618, 0.766], ["O", "2i", 0.0507, 0.6825, 0.9131], ["O", "2i", 0.0748, 0.596, 0.5039], ["O", "2i", 0.1528, 0.2009, 0.3016], ["O", "2i", 0.1422, 0.1217, 0.8747], ["O", "2i", 0.1571, 0.5163, 0.2089], ["O", "2i", 0.1504, 0.9804, 0.1679], ["O", "2i", 0.204, 0.0704, 0.5904], ["O", "2i", 0.3489, 0.6446, 0.6077], ["O", "2i", 0.3738, 0.1883, 0.0047], ["O", "2i", 0.3813, 0.6418, 0.2984], ["O", "2i", 0.4214, 0.5061, 0.9097], ["O", "2i", 0.4295, 0.8395, 0.7756], ["O", "2i", 0.4882, 0.1418, 0.652]], "relaxed_in": "r²SCAN+rVV10", "before_relaxation": {"source": "a measured one from the Crystallography Open Database", "space_group": "P-1", "cell": {"a": 7.688, "b": 9.32, "c": 9.938, "alpha": 72.55, "beta": 68.84, "gamma": 66.54}, "sites": [["Re", "2i", 0.1546, 0.169, 0.1324], ["Re", "2i", 0.3172, 0.0448, 0.7176], ["Sb", "2i", 0.2064, 0.7661, 0.4613], ["Sb", "2i", 0.2138, 0.4035, 0.3907], ["Sb", "2i", 0.2998, 0.6562, 0.0584], ["Sb", "2i", 0.3272, 0.4595, 0.7663], ["O", "2i", 0.0541, 0.6909, 0.9177], ["O", "2i", 0.0735, 0.5948, 0.5046], ["O", "2i", 0.1402, 0.202, 0.2985], ["O", "2i", 0.1414, 0.1236, 0.8629], ["O", "2i", 0.1542, 0.5226, 0.2066], ["O", "2i", 0.1586, 0.9794, 0.1625], ["O", "2i", 0.2106, 0.0664, 0.5855], ["O", "2i", 0.3408, 0.6463, 0.6102], ["O", "2i", 0.3692, 0.1954, 0.0052], ["O", "2i", 0.381, 0.6357, 0.3058], ["O", "2i", 0.4256, 0.5067, 0.9077], ["O", "2i", 0.4364, 0.8476, 0.7705], ["O", "2i", 0.4803, 0.1527, 0.6508]]}}, "values": {"formation_energy_eV_per_atom": -1.594, "energy_above_hull_meV_per_atom": 41, "cohesive_energy_eV_per_atom": 4.97, "band_gap_eV": 2.95, "gap_is_direct": false, "least_direct_gap_eV": 3.01, "density_g_per_cm3": 6.0, "volume_Å3_per_atom": 15.56, "magnetic_order": "none", "formation_energy_with_spin_orbit_eV_per_atom": -1.579, "band_gap_with_spin_orbit_eV": 2.92, "least_direct_gap_with_spin_orbit_eV": 2.99, "dimensions_of_bonding": 2, "is_polar": false, "nearest_neighbours_Å": {"Re–O": 1.71, "Sb–O": 1.95}, "neighbours": {"Re1 and Re2": "4 O at 1.71 to 1.75 Å [ReO₄ tetrahedron, angles 105 to 113°]", "Sb1 and Sb4": "4 O (3 at 1.96 to 2.10 and 1 at 2.56 to 2.60 Å) [distorted SbO₃ trigonal pyramid; 1 more O at 2.90 to 2.91 Å]", "Sb2": "5 O (3 at 1.95 to 2.15, 1 at 2.46 and 1 at 2.86 Å) [2 more O at 3.01 to 3.05 Å]", "Sb3": "5 O (3 at 1.96 to 2.10 and 2 at 2.50 to 2.77 Å) [1 more O at 2.94 Å]", "O1": "1 Re at 1.75 Å and 2 Sb at 2.60 and 2.77 Å", "O2 and O11": "3 Sb at 2.03 to 2.15 Å", "O3 and O13": "1 Re at 1.74 Å and 1 Sb at 2.46 to 2.56 Å (Re–O–Sb 138 to 168°)", "O4, O6, O7, O9 and O12": "1 Re at 1.71 to 1.73 Å", "O5 and O8": "2 Sb at 1.95 to 1.96 Å (125 to 133° apart)", "O10": "4 Sb (2 at 2.00 to 2.02, 1 at 2.50 and 1 at 2.86 Å, the nearest two 131° apart)"}, "shortest_distances_of_other_pairs_Å": {"Sb–Sb": 3.37, "Re–Sb": 3.92}, "lowest_mixture_of_other_formulas": [{"formula": "SbO2", "space_group": "C2/c", "share_of_atoms": 0.553, "formation_energy_eV_per_atom": -1.571, "structure_is_from": "the Materials Project"}, {"formula": "Re2SbO6", "space_group": "C2/c", "share_of_atoms": 0.237, "formation_energy_eV_per_atom": -1.663, "structure_is_from": "the Materials Project"}, {"formula": "ReO3", "space_group": "Im-3", "share_of_atoms": 0.21, "formation_energy_eV_per_atom": -1.776, "structure_is_from": "the Materials Project"}], "energy_above_that_mixture_meV_per_atom": 41}, "measured": ["Measured at 295 K: a = 7.688 Å, b = 9.320 Å, c = 9.938 Å, α = 72.55°, β = 68.84° and γ = 66.54° (Watanabe and Imoto, Inorganic Chemistry, 1997; COD 4323597). The relaxed volume is 1.3% smaller. In the measured cell, the relaxed fractional coordinates put every atom within 0.12 Å of its measured place.", "Measured: volume 15.76 Å³/atom (295 K, diffraction)."], "notes_on_the_results": {"notes": ["Through its 4 O, Re1 shares corners with 3 Sb. Through its 4 O, Re2 shares a corner with 1 Sb. Through its 4 to 5 O, each Sb shares edges with 1 to 4 Sb, and corners with 1 Re and 1 to 4 Sb (Sb–O–Sb 107 to 133°).", "The strongest bonds, judged by their lengths, form layers, and the shortest contact between those is O–O at 2.92 Å.", "Started from a learned potential's guess instead, DFT ends with 12 of the 38 atoms over 0.15 Å from the places that are given, by up to 0.25 Å for Sb. That is 6 meV lower for all 38 atoms together.", "The relaxed crystal is itself among the listed phases, one from the Materials Project, and the Materials Project or the COD lists a sample in its space group.", "No moments survive from a start with parallel spins.", "The band gap is indirect, from the zone-boundary point k = (0.5, 0, 0) to the zone-boundary point k = (0.5, 0, 0.5). The least direct gap lies at the zone-boundary point k = (0.5, 0, 0.5). Here k is in the reciprocal axes of the conventional cell."]}, "run_times": {"relaxation_and_ground_state": ["The learned potential PET-MAD, first guess at the structure, which DFT may not use (38 atoms): 19 s on 4 vCPUs (AMD EPYC).", "Our DFT code, r²SCAN+rVV10 single point, 3 runs (38 atoms): from 11 s (12 k-points) to 19 s (18 k-points, spin-polarised) on 16 vCPUs, summing to 46 s.", "Our DFT code, r²SCAN+rVV10 relaxation, 5 runs (38 atoms): from 17 s (12 k-points, 8 steps) to 43 s (80 k-points, 2 steps) on 16 vCPUs, summing to 2.8 min.", "Our DFT code, r²SCAN+rVV10 single point with band energies, 3 runs (38 atoms, 18 k-points): from 13 s (bands at 15 k-points) to 33 s (bands at 93 k-points) on 16 vCPUs (AMD EPYC), summing to 67 s.", "Our DFT code, r²SCAN+rVV10+SOC single point with band energies (38 atoms, 12 k-points, bands at 12 k-points): 31 s on 16 vCPUs (AMD EPYC).", "Together these used 84 vCPU-minutes."]}}